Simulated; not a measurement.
{"formula": "PtGeSe", "space_group": "Pca2_1", "property": "Bader charges", "method": {"name": "r²SCAN, with Bader's analysis of the density", "program": "our DFT code", "known_error": "In our tests on over 100 crystals, our DFT code's and VASP's mean charges of an element differed by 0.01 e in the median, and by about 0.3 e at most, in perchlorates, where our DFT code's match a calculation with all the electrons."}, "notes": ["A Bader charge is not an oxidation state: in a salt it's usually smaller, and in an alloy it also counts how the atoms share the space.", "Our own script averages the atoms' charges, and gives any maximum of the density on a bond between two like atoms of a non-metal or metalloid to those atoms.", "The values leave out spin–orbit coupling."], "structure": {"cell": {"a": 6.054, "b": 6.111, "c": 6.025}, "sites": [["Pt", "4a", -0.0095, 0.2605, 0], ["Ge", "4a", 0.1177, 0.6253, 0.1212], ["Se", "4a", 0.1166, 0.1368, 0.3886]], "relaxed_in": "r²SCAN", "starting_structure": "a measured one from the Crystallography Open Database"}, "values": {"mean_charges_e": {"Pt": -0.44, "Ge": 0.78, "Se": -0.35}, "mean_basin_volumes_Å3": {"Pt": 20.3, "Ge": 14.7, "Se": 20.7}}, "ground_state": {"method": "r²SCAN", "program": "our DFT code", "energy_above_hull_meV_per_atom": 0, "magnetic_order": "none"}, "notes_on_the_results": {"notes": ["The remaining notes are on the crystal's structure and ground state.", "At its size, the gap in r²SCAN is typically 20 to 40% too narrow, by our tests, and can be under half the real one."]}, "run_times": {"this_property": ["Our DFT code, r²SCAN single point with Bader charges (12 atoms, 200 k-points): 43 s on 4 vCPUs (AMD EPYC)."]}}